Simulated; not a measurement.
{"formula": "YBiMg2O6", "space_group": "R3", "property": "piezoelectric response", "method": {"name": "r²SCAN, from the Berry phases and stresses of strained cells, the Born charges and the vibrations at Γ, at 0 K", "program": "dft", "known_error": "In our tests of r²SCAN on three crystals like wurtzite, d₃₃ was 2 to 20% from the measured one, and a soft crystal's coefficients, or those whose electrons' and atoms' parts largely cancel, can be much further off."}, "notes": ["The coefficients are the independent ones of one domain, in Voigt's notation, with x along a and y in the plane of a and b. e is for a held strain, and d for a free crystal. Both change sign in the inverted crystal.", "The values leave out spin–orbit coupling.", "The remaining notes are on the crystal's structure and ground state.", "The gap in r²SCAN is typically 20 to 30% too narrow, by our tests."], "caution": "Some of these results are doubtful; see the notes after them.", "values": {"largest_longitudinal_e_C_per_m2": 1.26, "largest_longitudinal_d_pC_per_N": 6.2, "largest_shear_d_pC_per_N": 5.9, "size_of_hydrostatic_d_pC_per_N": 7.0, "largest_longitudinal_g_mV_m_per_N": 47.4, "largest_thickness_coupling_k2_percent": 6.2, "largest_shear_thickness_coupling_k2_percent": 2.0, "largest_clamped_film_e31f_C_per_m2": 0.6, "largest_harvesting_figure_GPa": 3.2, "e_C_per_m2": {"e11": -0.32, "e14": 0.0, "e15": -0.01, "e22": 0.13, "e31": -0.6, "e33": -1.26}, "d_pC_per_N": {"d11": -2.3, "d14": 0.3, "d15": -0.7, "d22": 0.9, "d31": -0.4, "d33": -6.2}, "elastic_constants_GPa": {"C11": 250, "C12": 107, "C13": 75.1, "C33": 193, "C44": 78.1, "C14": 2.4, "C15": -9.5}}, "structure": {"cell": {"a": 5.406, "c": 14.452}, "sites": [["Y", "3a", 0, 0, 0], ["Bi", "3a", 0, 0, 0.4885], ["Mg", "3a", 0, 0, 0.2814], ["Mg", "3a", 0, 0, 0.7844], ["O", "9b", 0.0056, 0.3105, 0.884], ["O", "9b", 0.028, 0.635, 0.0545]], "relaxed_in": "r²SCAN", "starting_structure": "a calculated one from the Alexandria database"}, "ground_state": {"method": "r²SCAN", "program": "dft", "energy_above_hull_meV_per_atom": 25, "magnetic_order": "none"}, "notes_on_the_results": {"notes": ["The longitudinal e is largest in size along c, at −1.26 C/m². Of that, +0.21 comes from the electrons with the atoms held, and −1.47 from the atoms' shifts, which follow the vibration at 227 cm⁻¹ (51% O, 22% Mg, 14% Bi and 13% Y, by kinetic energy).", "A plate's most nearly longitudinal thickness vibration has a coupling k² of up to 6.2%, with the plate's normal along c. Along it, the static permittivity with the cell held is 13.9, and the stiffness against stretching is 193 GPa. A shear thickness vibration's k² is up to 2.0%, with the normal along (x, y, z) = (−0.62, 0.00, 0.79). Its motion is along (x, y, z) = (0.70, −0.10, 0.70), with an e of 0.42 C/m² in size and a stiffness at zero field of 73.1 GPa. The static permittivity along that normal is 13.1.", "In a film that its substrate holds in the plane, the transverse coefficient e₃₁,f, which is the charge on its faces for a stretch in the plane, is up to 0.60 C/m² in size, with the film's normal along (x, y, z) = (0.37, 0.81, 0.46). With that normal, e₃₁,f is −0.60 C/m² for a stretch along (x, y, z) = (0.91, −0.40, −0.02), against −0.44 for one across that. Of the −0.60, 0.00 comes from the electrons with the atoms held, and −0.60 from the atoms' shifts. The harvesting figure e₃₁,f²/ε is up to 3.2 GPa, with the normal along (x, y, z) = (0.37, 0.83, 0.42), where e₃₁,f is 0.59 C/m² in size and the film's relative permittivity is 12.4.", "In size, the largest longitudinal d is 6.2 pC/N, along c. The largest voltage coefficient g of a plate with electrodes on its faces, which is d over the free crystal's permittivity, both along its normal, is 47.4 mV m/N, along c. The largest shear coefficient of any cut is 5.9 pC/N in size, with the field along (x, y, z) = (0.27, 0.61, 0.74), and the shear in a plane that contains the field. The hydrostatic coefficient, which is the polarisation that an equal pressure on all sides gives, is 7.0 pC/N in size. For a field along the polar axis, in whichever sense gives the larger result, the least of the three principal strain coefficients is 0.4 pC/N. That is no further from zero than its error of 0.8 pC/N, so its sign isn't settled."]}, "run_times": {"this_property": ["r²SCAN DFPT Γ-point phonons, permittivity and Born charges with their ground state (10 atoms, 5×5×5 k-mesh, further k-points of its own for the field's response): 26 s on 16 vCPUs (AMD EPYC).", "r²SCAN single point with Berry-phase polarisation, 5 runs (10 atoms, 5×5×5 k-mesh): 10 to 17 s each on 4 vCPUs (AMD EPYC), summing to 76 s.", "Together these used 12 vCPU-minutes."]}}